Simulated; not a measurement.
{"formula": "Sr3Ta2O8", "space_group": "R-3m", "property": "Seebeck coefficient against doping and temperature", "of": {"carriers": "holes"}, "method": {"name": "Boltzmann equation at a constant relaxation time, on HSE06's bands with spin–orbit coupling, as our own script fitted them to its levels and r²SCAN's", "program": "The DFT code and BoltzTraP2 26.3.1", "known_error": "In our only tests with gaps over 1 eV in r²SCAN, on three oxides and TiCoSb, whose gaps reach 2.2 eV, it fell short of all 14 measured coefficients, typically by a third."}, "notes": ["BoltzTraP2 interpolated the bands from 127 k-points that symmetry leaves distinct, and misses further points near the edges by about 2 meV.", "Each mass is that of one parabolic band with as many holes and the same conductivity or Seebeck coefficient.", "The values without an axis are for grains of all orientations side by side.", "While one sign of carrier conducts, the coefficient depends on how the relaxation time changes with energy, and not on its length. The second set of values has scattering in proportion to the density of states, which in doped crystals missed measurements by more, nearly always falling short, and sometimes had the wrong sign.", "Doping only moves the Fermi level in the static crystal's bands, which is crude at 10²¹ per cm³. Phonon drag and polarons are left out, and whether the crystal can be so doped or so heated isn't calculated.", "The remaining notes are on the crystal's structure and ground state.", "In a wide-gap oxide of Ti, V, Nb, Ta, Mo or W, the gap in r²SCAN is typically 0 to 15% below the measured edge of absorption, by our tests."], "caution": "Some of these results are doubtful; see the notes after them.", "values": {"net_doping_per_cm3": [1e+18, 1e+19, 1e+20, 1e+21], "seebeck_coefficient_microvolt_per_K": {"300 K": [771, 572, 374, 177], "600 K": [822, 623, 425, 226], "900 K": [854, 656, 457, 259]}, "seebeck_coefficient_with_scattering_by_density_of_states_microvolt_per_K": {"300 K": [748, 550, 352, 161], "600 K": [805, 607, 408, 210], "900 K": [837, 638, 440, 241]}, "seebeck_coefficient_by_axis_microvolt_per_K": {"a": {"300 K": [769, 570, 372, 174], "600 K": [818, 619, 421, 221], "900 K": [849, 651, 452, 254]}, "c": {"300 K": [778, 580, 382, 188], "600 K": [836, 637, 439, 241], "900 K": [869, 670, 472, 274]}}, "conductivity_over_relaxation_time_1e18_per_ohm_m_s": {"300 K": [0.009, 0.09, 0.89, 8.4], "600 K": [0.0065, 0.065, 0.65, 6.2], "900 K": [0.005, 0.05, 0.49, 4.7]}, "conductivity_over_relaxation_time_by_axis_1e18_per_ohm_m_s": {"a": {"300 K": [0.011, 0.11, 1.0, 9.8], "600 K": [0.0075, 0.075, 0.74, 7.0], "900 K": [0.0055, 0.055, 0.55, 5.2]}, "c": {"300 K": [0.0059, 0.059, 0.58, 5.5], "600 K": [0.0047, 0.047, 0.46, 4.5], "900 K": [0.0038, 0.038, 0.38, 3.6]}}, "fermi_level_below_the_valence_band_top_eV": {"300 K": [-0.18, -0.12, -0.06, 0.01], "600 K": [-0.41, -0.29, -0.17, -0.04], "900 K": [-0.65, -0.47, -0.29, -0.11]}, "conductivity_mass_in_electron_masses": {"300 K": [3.1, 3.1, 3.2, 3.4], "600 K": [4.3, 4.3, 4.3, 4.6], "900 K": [5.7, 5.7, 5.7, 6.0]}, "seebeck_mass_in_electron_masses": {"300 K": [8.6, 8.6, 8.5, 7.8], "600 K": [6.4, 6.4, 6.3, 6.0], "900 K": [5.4, 5.4, 5.4, 5.2]}, "highest_power_factor_over_relaxation_time_1e10_W_per_m_K2_s": {"300 K": 26, "600 K": 31, "900 K": 32}, "doping_at_that_power_factor_per_cm3": {"300 K": 9e+20, "600 K": 1e+21, "900 K": 1e+21}, "seebeck_coefficient_at_that_power_factor_microvolt_per_K": {"300 K": 183, "600 K": 226, "900 K": 259}, "gap_of_these_bands_eV": 5.74}, "structure": {"cell": {"a": 5.939, "c": 20.08}, "sites": [["Sr", "3a", 0, 0, 0], ["Sr", "6c", 0, 0, 0.1941], ["Ta", "6c", 0, 0, 0.4039], ["O", "6c", 0, 0, 0.3127], ["O", "18h", 0.1631, 0.8369, 0.1007]], "relaxed_in": "r²SCAN", "starting_structure": "a calculated one from the Alexandria database"}, "ground_state": {"method": "r²SCAN", "program": "dft", "energy_above_hull_meV_per_atom": 95, "magnetic_order": "none"}, "notes_on_the_results": {"notes": ["The bands are r²SCAN's, corrected by a fit to HSE06's own levels at 35 k-points. Near the edges the fit misses a point that is left out of it by about 3 meV, on average.", "The bands have a gap of 5.74 eV, against a gap of 4.88 eV in r²SCAN with spin–orbit coupling.", "Within 0.3 eV of their top, the valence bands have maxima at the zone-boundary point k = (0, 0.5, 1) (3 valleys), at Γ (one valley), at the zone-boundary point k = (0, 0, 1.5) (one valley, 0.04 eV lower), at the zone-boundary point k = (0, 0, 1.5) (one valley, 0.09 eV lower) and further off at other points. Here k is in the reciprocal axes of the conventional cell. Valleys with a barrier of under 15 meV between them count as one.", "The highest power factor is sought among the dopings of 10¹⁷ to 10²¹ per cm³ that give the coefficient the carriers' own sign, and leave the Fermi level within 0.5 eV of the gap. At 600 and 900 K it is still rising at one of those limits.", "The remaining notes are on the crystal's structure and ground state.", "Another structure of this formula, one from the Materials Project in space group C2/c, lies 27 meV per atom below the crystal."]}, "run_times": {"this_property": ["r²SCAN+SOC single point with band energies, 5 runs (13 atoms, 4×4×4 k-mesh): from 7 s (bands at 5 k-points) to 72 s (bands at 117 k-points) on 16 vCPUs (Intel Xeon), summing to 2.0 min.", "Gaussian-process model of a hybrid's correction to the bands, 3 runs: 1 to 2 s each on 4 vCPUs (Intel Xeon), summing to 4 s.", "HSE06+SOC single point with band energies, 2 runs (13 atoms, 25 k-points, light settings): 2.2 min (bands at 12 k-points) and 5.3 min (bands at 18 k-points) on 16 vCPUs (Intel Xeon).", "BoltzTraP2, band interpolation and Boltzmann transport (13 atoms, 11 bands, 127 irreducible k-points): 5 s on 4 vCPUs (Intel Xeon).", "BoltzTraP2, band interpolation and search for valleys (13 atoms, 11 bands, 127 irreducible k-points): 2 s on 4 vCPUs (Intel Xeon).", "Together these used 2.6 vCPU-hours."]}}